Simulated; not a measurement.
{"formula": "Fe13Co3", "space_group": "P4/mmm", "property": "orbital make-up of the electronic states", "method": {"name": "r²SCAN, with Löwdin's projections of the states", "program": "our DFT code", "known_error": "In our tests on 61 crystals, our DFT code and VASP agreed within 0.05 eV on a centre and 1 point on a share nine times in ten, but another choice of orbitals often changes a share by 10 to 60% of itself, and typically moves a centre by 0.1 eV, or by 0.3 for an early metal's d and 0.7 for a metal's p."}, "notes": ["Our DFT code projects the states on free atoms' orbitals, made orthogonal by Löwdin's method, and our own script averages over energy, so counts and shares are approximate.", "A shell's centre is the mean energy of the middle 80% of its filled states, over all its element's atoms, and its marks are the means around their 10% and 90% points. Its count includes its share of the bonds, so a formally empty shell has one too.", "Energies are from the Fermi level, and states are counted down to −12 eV. A shell may have gaps between its marks, so its centre is a mean and needn't be a level. Weight in a distant band can pull a mark far out, and the centre too.", "Densities of states are of both spins, and are converged to about 5%, except beside narrow peaks and in dips. Those at the Fermi level are averaged over about 0.1 eV, so beside a steep edge they take in its tail.", "The rest of the states lies in shells that aren't named, such as most elements' outer s, or in no orbital, as between the atoms. Most metals' empty p shells aren't projected on, so their neighbours' counts and shares take in part of that weight.", "The remaining notes are on the crystal's structure and ground state.", "r²SCAN puts the magnetic metals Cr, Fe and Co too low in energy beside many of their compounds, so one that has been made can seem unstable, most of all where that element is among its competing phases.", "r²SCAN can give a metal moments that are too large, or that the real one lacks, and can choose the wrong order."], "structure": {"cell": {"a": 5.689, "c": 5.687}, "sites": [["Fe", "1a", 0, 0, 0], ["Fe", "2e", 0, 0.5, 0.5], ["Fe", "2f", 0, 0.5, 0], ["Fe", "8r", 0.2514, 0.2514, 0.2519], ["Co", "1b", 0, 0, 0.5], ["Co", "1c", 0.5, 0.5, 0], ["Co", "1d", 0.5, 0.5, 0.5]], "relaxed_in": "r²SCAN", "starting_structure": "a calculated one from the Materials Project"}, "values": {"filled_shells": {"Fe 3d": {"electrons_per_atom": 6.8, "centre_eV": -2.41, "lower_mark_eV": -4.5, "upper_mark_eV": -0.7}, "Co 3d": {"electrons_per_atom": 7.8, "centre_eV": -2.49, "lower_mark_eV": -4.5, "upper_mark_eV": -1.0}}, "states_at_the_fermi_level_per_eV_per_atom": 0.45, "mean_states_per_eV_per_atom_in_ranges_from_the_fermi_level": {"−1.5 to 0 eV": 1.37, "−0.3 to 0 eV": 0.71, "0 to 0.3 eV": 0.31, "0 to 1.5 eV": 0.48}, "shares_at_the_fermi_level_percent": {"Fe 3d": 77, "Co 3d": 9, "the rest": 14}, "states_at_the_fermi_level_per_eV_per_atom_of_its_element": {"Fe 3d": 0.42, "Co 3d": 0.23}}, "ground_state": {"method": "r²SCAN", "program": "our DFT code", "energy_above_hull_meV_per_atom": 7, "magnetic_order": "ferromagnetic"}, "notes_on_the_results": {"notes": ["Within 1.5 eV of the Fermi level the density of states, per eV and atom and averaged over about 0.1 eV, is highest (2.06) at the lower end of that range. Within 1.5 eV of the Fermi level it is lowest (0.27) at +0.80 eV."]}, "run_times": {"this_property": ["Our DFT code, r²SCAN single point with density of states (16 atoms, 6×6×6 k-mesh, 12×12×12 k-mesh for the density of states, spin-polarised): 87 s on 16 vCPUs (AMD EPYC)."]}}